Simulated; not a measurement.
{"formula": "CrTi2Se4", "space_group": "C2/m", "property": "magnetic moments under pressure", "method": {"name": "r²SCAN, from cells of slightly less and more volume with the shape and atoms relaxed, at 0 K", "program": "dft", "known_error": "In our tests of r²SCAN on three strongly magnetic metals, the net moment's fall with pressure was within 12% of the measured one in two of them, but three times too small in YFe₂, and in 29 crystals whose d ln m/d ln V was 1 or more, another meta-GGA found no magnetic order in half, and typically differed by a factor of two in the rest."}, "notes": ["The remaining notes are on the crystal's structure and ground state.", "Without a U, r²SCAN can turn an insulating sulfide or selenide with moments into a metal, as r²SCAN did GaV₄S₈ in our tests, though most such metals had no gap in HSE06 either.", "r²SCAN can give a metal moments that are too large, or that the real one lacks, and can choose the wrong order."], "structure": {"cell": {"a": 13.482, "b": 3.613, "c": 6.483, "beta": 115.59}, "sites": [["Cr", "2a", 0, 0, 0], ["Ti", "4i", 0.259, 0, 0.2977], ["Se", "4i", 0.1144, 0, 0.4526], ["Se", "4i", 0.3643, 0, 0.0195]], "relaxed_in": "r²SCAN", "starting_structure": "a calculated one from the Materials Project"}, "values": {"log_moment_slope_with_log_volume": 0.28, "hydrostatic_bulk_modulus_GPa": 65.8}, "ground_state": {"method": "r²SCAN", "program": "dft", "energy_above_hull_meV_per_atom": 0, "magnetic_order": "ferromagnetic"}, "notes_on_the_results": {"notes": ["With 2% less and more volume (steps of 0.02 in ln V), and the shape and atoms relaxed, in the same magnetic order, the pressure changes by +1.38 and −1.26 GPa, which is a bulk modulus of 65.8 GPa. Each 1% of volume changes a by 0.35%, b by 0.30% and c by 0.34%, and the angles too.", "The integral of the spin density's size, which is 0.96 μB per atom, changes by −0.64% when squeezed and by +0.47% when stretched, so d ln m/d ln V is 0.28. The net moment changes by −0.016 and +0.006 μB per formula unit."]}, "run_times": {"this_property": ["r²SCAN relaxation in a fixed cell, 9 runs (7 atoms, 648 k-points, spin-polarised): from 20 s (1 step) to 54 s (5 steps) on 16 vCPUs (AMD EPYC), summing to 6.0 min."]}}